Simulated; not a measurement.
{"formula": "Zr4Fe3Al16", "space_group": "P4/mmm", "property": "orbital make-up of the electronic states", "method": {"name": "r²SCAN, with Löwdin's projections of the states", "program": "our DFT code", "known_error": "In our tests on 61 crystals, our DFT code and VASP agreed within 0.05 eV on a centre and 1 point on a share nine times in ten, but another choice of orbitals often changes a share by 10 to 60% of itself, and typically moves a centre by 0.1 eV, or by 0.3 for an early metal's d and 0.7 for a metal's p."}, "notes": ["Our DFT code projects the states on free atoms' orbitals, made orthogonal by Löwdin's method, and our own script averages over energy, so counts and shares are approximate.", "A shell's centre is the mean energy of the middle 80% of its filled states, over all its element's atoms, and its marks are the means around their 10% and 90% points. Its count includes its share of the bonds, so a formally empty shell has one too.", "Energies are from the Fermi level, and states are counted down to −12 eV, or −17 for Zr 4d and Al 3p. A shell may have gaps between its marks, so its centre is a mean and needn't be a level. Weight in a distant band can pull a mark far out, and the centre too.", "Densities of states are of both spins, and are converged to about 5%, except beside narrow peaks and in dips. Those at the Fermi level are averaged over about 0.1 eV, so beside a steep edge they take in its tail.", "The rest of the states lies in shells that aren't named, such as most elements' outer s, or in no orbital, as between the atoms. Most metals' empty p shells aren't projected on, so their neighbours' counts and shares take in part of that weight.", "The remaining notes are on the crystal's structure and ground state.", "r²SCAN puts the magnetic metals Cr, Fe and Co too low in energy beside many of their compounds, so one that has been made can seem unstable, most of all where that element is among its competing phases.", "r²SCAN can give a metal moments that are too large, or that the real one lacks, and can choose the wrong order."], "caution": "The crystal's structure or ground state is in some doubt; see the notes after the results.", "structure": {"cell": {"a": 5.859, "c": 10.886}, "sites": [["Zr", "4i", 0, 0.5, 0.1919], ["Fe", "1a", 0, 0, 0], ["Fe", "2e", 0, 0.5, 0.5], ["Al", "2g", 0, 0, 0.2124], ["Al", "2h", 0.5, 0.5, 0.1927], ["Al", "4j", 0.2765, 0.2765, 0], ["Al", "8r", 0.252, 0.252, 0.3821]], "relaxed_in": "r²SCAN", "starting_structure": "a calculated one from the Alexandria database"}, "values": {"filled_shells": {"Zr 4d": {"electrons_per_atom": 3.4, "centre_eV": -2.65, "lower_mark_eV": -5.7, "upper_mark_eV": -0.7}, "Fe 3d": {"electrons_per_atom": 7.2, "centre_eV": -1.84, "lower_mark_eV": -3.4, "upper_mark_eV": -0.7}, "Al 3p": {"electrons_per_atom": 2.1, "centre_eV": -3.74, "lower_mark_eV": -7.6, "upper_mark_eV": -1.1}}, "states_at_the_fermi_level_per_eV_per_atom": 0.36, "mean_states_per_eV_per_atom_in_ranges_from_the_fermi_level": {"−1.5 to 0 eV": 0.55, "−0.3 to 0 eV": 0.34, "0 to 0.3 eV": 0.33, "0 to 1.5 eV": 0.46}, "shares_at_the_fermi_level_percent": {"Fe 3d": 37, "Al 3p": 28, "Zr 4d": 27, "the rest": 8}, "states_at_the_fermi_level_per_eV_per_atom_of_its_element": {"Zr 4d": 0.55, "Fe 3d": 1.0, "Al 3p": 0.14}}, "ground_state": {"method": "r²SCAN", "program": "our DFT code", "energy_above_hull_meV_per_atom": 79, "magnetic_order": "antiferromagnetic", "kind_of_order_is_decided_in_this_method": false}, "notes_on_the_results": {"notes": ["Within 1.5 eV of the Fermi level the density of states, per eV and atom and averaged over about 0.1 eV, is highest (1.04) at −1.20 eV. It stays above half of that from −1.68 to −0.88 eV, which reaches beyond those 1.5 eV. Within 1.5 eV of the Fermi level it is lowest (0.29) at +0.25 eV.", "The remaining notes are on the crystal's structure and ground state.", "The magnetic order is undecided, since the lowest states are too close to rank with confidence."]}, "run_times": {"this_property": ["Our DFT code, r²SCAN single point with density of states (46 atoms, 108 k-points, 363-point k-mesh for the density of states, spin-polarised): 3.6 min on 16 vCPUs (AMD EPYC)."]}}